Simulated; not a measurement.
{"material": "amorphous Si₀.₇Mg₀.₃O₁.₇ on monolayer MoS₂", "family": "amorphous insulators on monolayer channels", "design": {"channel": "MoS2", "host": "Si", "guest": "Mg", "share": 0.3, "nitrogen": 0}, "what": "one periodic stack of amorphous Si₀.₇Mg₀.₃O₁.₇ and monolayer MoS₂, with two interfaces", "formula": "Mg15Mo12H8O89S24Si35", "method": "A stack is periodic, with one perfect trigonal prismatic sheet of 12 formula units between the two faces of a film of the insulator. The film was melted and quenched alone by the learned potential PET-MAD, with every mass set to 25 u, and four hydrogens on each face, which extra anions balance (two H₂O in an oxide). Restraints kept it within 21 Å, the anions apart, and each hydrogen on an anion near its face. That potential, with D3's dispersion, laid the sheet on the film and set the stack's height. Then r²SCAN+rVV10 relaxed its atoms for up to about eight steps at Γ, and r²SCAN at one other k-point lined up the sheet and the film's middle by the potentials at their atoms. The insulator's edges are medians over 6 cells of the glass alone, which PET-MAD quenched and r²SCAN relaxed. They are from PBE0 with 1/ε∞ of exact exchange, in one snapshot of PET-MAD's zero-point and 300 K vibrations. The sheet is cut from the 2H crystal, as r²SCAN+rVV10 relaxes that. Its edges are the free sheet's in HSE06, each moved as spin–orbit coupling moves r²SCAN's. The code is our DFT code, but for the crystal, the spin–orbit shifts and the glass's ε∞, which are VASP's.", "check_against_measurements": {"summary": "This method failed its check, against 20 barriers for holes by photoemission on MoS₂ and WS₂ of one or more layers. A change of insulator was 1.31 eV off (root mean square), where 0.5 was allowed and predicting no change gives 1.28. The values were 1.0 eV off, and the worst, one each of TiO₂ and ZnO, 2.5 eV. Three changes of channel on silica were 0.95 eV off, against 0.57. Six conduction edges by internal photoemission were from 0.4 eV too low to 1.4 eV too high. These figures are from before hydrogen was tethered to the anions in the melt. The channel's gap, which the barrier for electrons subtracts, is unchecked, as are the density, the permittivity and the bonds.", "properties": {}}, "caveats": ["The barriers rest on the dipoles of the film's faces, which the potential and the assumed amount of hydrogen set, and the standard errors leave that out. The potential feels no long-range field, and nothing keeps a film unpolarised. So a stack's barriers are for the film's middle, between faces whose own can differ by 2 eV. An insulator that is grown on a sheet may meet it quite differently, and its screening of the sheet's gap isn't included.", "A stack has a gap if r²SCAN gives it over 0.3 eV at its one k-point. The others are averaged in, and the mean is unsound if they are the majority.", "By our own rule, a cell is partly crystallised if its cations' strongest Bragg peak is over half a perfect crystal's. Glassy ones have 0.15 to 0.4 of it, and some lie between.", "The hybrid's gaps of these glasses can miss those of real films by about 2 eV either way. Silica's is 9.9 eV against a measured 8.9 (Afanas'ev and Stesmans, 2000).", "The quick quench leaves defects in some films, such as molecules of water, or silicon with under four anions."], "against_photoemission": "This very pair wasn't compared. In the check's SiO₂ on monolayer MoS₂, the insulator's conduction edge over the channel's valence edge is 1.41 eV above one group's measured value. In the check's SiO₂ on multilayer MoS₂, the insulator's conduction edge over the channel's valence edge is 0.97 eV above one group's measured value. This design may miss by another amount.", "this_stack": {"electron_barrier_ev": 3.82, "hole_barrier_ev": 2.536, "r2scan_gap_at_one_k_point_ev": 1.83}, "mean_of_all_stacks": {"electron_barrier_ev": 2.945, "hole_barrier_ev": 3.411, "percent_with_a_gap": 100.0}, "partly_crystallised": false, "strongest_bragg_peak_of_the_cations": 0.262, "closest_pair_across_without_hydrogen": {"atoms": "S–Mg", "angstrom": 2.64}, "hydrogens_on_no_anion": 0, "oxygens_with_two_or_more_hydrogens": 1, "silicons_with_under_four_anions": 0, "quench_ps": 13.8, "structure_from_learned_potential": {"lattice_angstrom": [[11.0, 0.0, 0.0], [-5.5, 9.526, 0.0], [0.0, 0.0, 27.084]], "sites_fractional": [["Mo", 0.1572, 0.6609, 0.0561], ["S", 0.8236, 0.3267, 0.9986], ["S", 0.8233, 0.3269, 0.1137], ["Mo", 0.3246, 0.9931, 0.0559], ["S", 0.991, 0.6611, 0.9989], ["S", 0.9909, 0.6604, 0.1137], ["Mo", 0.1596, 0.1592, 0.0558], ["S", 0.8233, 0.8264, 0.0002], ["S", 0.825, 0.827, 0.1146], ["Mo", 0.3225, 0.4922, 0.0571], ["S", 0.9897, 0.1589, 0.9995], ["S", 0.9933, 0.1617, 0.1127], ["Mo", 0.4901, 0.8264, 0.0574], ["S", 0.1578, 0.4942, 0.9988], ["S", 0.1559, 0.4954, 0.1135], ["Mo", 0.4915, 0.3254, 0.0557], ["S", 0.1574, 0.9919, 0.9986], ["S", 0.1591, 0.9938, 0.1135], ["Mo", 0.6572, 0.6601, 0.0576], ["S", 0.3246, 0.3274, 0.9986], ["S", 0.326, 0.3248, 0.113], ["Mo", 0.8224, 0.9915, 0.0572], ["S", 0.4887, 0.6586, 0.0011], ["S", 0.4893, 0.6588, 0.1151], ["Mo", 0.6573, 0.1595, 0.0562], ["S", 0.3251, 0.8264, 0.999], ["S", 0.3228, 0.8273, 0.1139], ["Mo", 0.8246, 0.4936, 0.0562], ["S", 0.4916, 0.159, 0.9983], ["S", 0.4908, 0.1595, 0.1132], ["Mo", 0.9911, 0.8269, 0.0567], ["S", 0.658, 0.4959, 0.9994], ["S", 0.6574, 0.4916, 0.1138], ["Mo", 0.9904, 0.3287, 0.0561], ["S", 0.6572, 0.9916, 0.9996], ["S", 0.6571, 0.9944, 0.1144], ["Si", 0.4994, 0.0267, 0.3811], ["Si", 0.5073, 0.6654, 0.8649], ["Si", 0.1703, 0.3546, 0.7519], ["O", 0.8171, 0.419, 0.3605], ["O", 0.5485, 0.2036, 0.2339], ["Si", 0.784, 0.7337, 0.7339], ["O", 0.831, 0.7037, 0.5317], ["O", 0.7731, 0.8486, 0.6997], ["O", 0.0796, 0.8227, 0.5845], ["Si", 0.7748, 0.6655, 0.4736], ["Si", 0.3687, 0.651, 0.6021], ["O", 0.1318, 0.6933, 0.5015], ["O", 0.3015, 0.9285, 0.6652], ["O", 0.2063, 0.1834, 0.3691], ["Si", 0.7286, 0.0857, 0.6304], ["Si", 0.6783, 0.0127, 0.5254], ["O", 0.4283, 0.1327, 0.6136], ["O", 0.64, 0.4122, 0.5839], ["O", 0.5868, 0.3806, 0.3099], ["O", 0.2994, 0.3888, 0.2999], ["O", 0.8433, 0.7314, 0.3428], ["O", 0.8705, 0.4046, 0.8288], ["O", 0.3243, 0.1719, 0.2857], ["O", 0.4761, 0.2455, 0.4974], ["Si", 0.5647, 0.4921, 0.7853], ["Si", 0.9154, 0.3734, 0.775], ["O", 0.8311, 0.1854, 0.4263], ["O", 0.3564, 0.6599, 0.6608], ["Si", 0.9305, 0.7959, 0.8393], ["O", 0.708, 0.4874, 0.7939], ["Mg", 0.3491, 0.7908, 0.5016], ["O", 0.0971, 0.8734, 0.8339], ["O", 0.8636, 0.1338, 0.2344], ["O", 0.9627, 0.5105, 0.7405], ["Si", 0.7882, 0.07, 0.385], ["O", 0.2547, 0.2569, 0.6039], ["Si", 0.217, 0.2147, 0.3115], ["O", 0.4565, 0.3375, 0.7686], ["Si", 0.277, 0.7351, 0.3842], ["Si", 0.639, 0.1132, 0.7309], ["O", 0.2198, 0.3861, 0.2067], ["O", 0.6487, 0.9821, 0.584], ["O", 0.7211, 0.7621, 0.4542], ["Mg", 0.0861, 0.6328, 0.5744], ["O", 0.6208, 0.7249, 0.9092], ["O", 0.6132, 0.9725, 0.3839], ["O", 0.8759, 0.6421, 0.8626], ["Mg", 0.2658, 0.7485, 0.6981], ["Si", 0.8804, 0.9386, 0.6547], ["O", 0.138, 0.3698, 0.3983], ["O", 0.8986, 0.4497, 0.5623], ["O", 0.3325, 0.8638, 0.8229], ["O", 0.8478, 0.835, 0.608], ["O", 0.5941, 0.7206, 0.357], ["Si", 0.6482, 0.3363, 0.3577], ["O", 0.8589, 0.1566, 0.3331], ["O", 0.6506, 0.0292, 0.683], ["O", 0.0118, 0.9864, 0.5334], ["Mg", 0.4133, 0.5974, 0.3288], ["Mg", 0.5955, 0.5663, 0.5574], ["Si", 0.2497, 0.3639, 0.5643], ["O", 0.366, 0.7327, 0.4311], ["O", 0.6279, 0.5117, 0.4837], ["O", 0.0769, 0.6596, 0.6599], ["Mg", 0.4368, 0.2776, 0.5732], ["O", 0.5746, 0.1659, 0.3472], ["O", 0.1619, 0.8189, 0.7453], ["Si", 0.4636, 0.8633, 0.7951], ["O", 0.3109, 0.0701, 0.7883], ["O", 0.1795, 0.2131, 0.7705], ["O", 0.795, 0.911, 0.2935], ["O", 0.4787, 0.073, 0.4347], ["O", 0.4409, 0.6092, 0.2532], ["Si", 0.7688, 0.3905, 0.6017], ["O", 0.8505, 0.7909, 0.7877], ["O", 0.5291, 0.1581, 0.7096], ["Mg", 0.9306, 0.6293, 0.3565], ["O", 0.0645, 0.1406, 0.2836], ["O", 0.0382, 0.9919, 0.6721], ["O", 0.3494, 0.8998, 0.3637], ["Si", 0.495, 0.1079, 0.4921], ["O", 0.3084, 0.1648, 0.698], ["Mg", 0.4399, 0.6326, 0.7187], ["Si", 0.3994, 0.0984, 0.671], ["O", 0.2695, 0.6426, 0.3378], ["O", 0.5332, 0.5532, 0.834], ["Si", 0.5021, 0.3704, 0.4569], ["O", 0.788, 0.2463, 0.7451], ["O", 0.8504, 0.0951, 0.5152], ["O", 0.676, 0.3869, 0.888], ["O", 0.5849, 0.0228, 0.7809], ["Si", 0.7832, 0.4797, 0.8446], ["O", 0.8269, 0.9468, 0.3863], ["Si", 0.2224, 0.9006, 0.796], ["O", 0.8105, 0.4602, 0.6566], ["Mg", 0.1559, 0.1956, 0.6643], ["O", 0.8721, 0.0768, 0.6382], ["O", 0.3772, 0.9803, 0.5219], ["O", 0.8917, 0.8832, 0.8793], ["O", 0.0443, 0.3491, 0.7865], ["O", 0.0821, 0.1434, 0.4541], ["O", 0.8848, 0.6884, 0.7048], ["O", 0.6555, 0.1517, 0.5119], ["O", 0.5794, 0.357, 0.4078], ["O", 0.8985, 0.652, 0.4451], ["O", 0.5704, 0.8855, 0.493], ["O", 0.3525, 0.5852, 0.8898], ["Mg", 0.5768, 0.7945, 0.4281], ["O", 0.1008, 0.2723, 0.5337], ["Si", 0.1919, 0.2694, 0.4167], ["Si", 0.4842, 0.2825, 0.2655], ["O", 0.6147, 0.6113, 0.7395], ["O", 0.319, 0.49, 0.7632], ["Si", 0.0115, 0.1188, 0.5081], ["O", 0.0554, 0.6438, 0.2979], ["O", 0.9608, 0.4535, 0.4558], ["O", 0.235, 0.496, 0.5832], ["O", 0.7426, 0.2322, 0.6146], ["O", 0.4614, 0.3861, 0.2277], ["Si", 0.9335, 0.5703, 0.6907], ["O", 0.3984, 0.4141, 0.5372], ["Si", 0.9508, 0.8391, 0.5638], ["Si", 0.888, 0.0797, 0.2856], ["O", 0.3543, 0.3547, 0.4394], ["O", 0.3111, 0.7505, 0.5766], ["Si", 0.029, 0.6199, 0.4564], ["Mg", 0.0394, 0.2312, 0.2046], ["Mg", 0.3032, 0.9285, 0.5888], ["O", 0.1102, 0.68, 0.4015], ["O", 0.1255, 0.3297, 0.6956], ["Si", 0.3123, 0.1955, 0.7586], ["Si", 0.7627, 0.8148, 0.3452], ["O", 0.5334, 0.7959, 0.8302], ["Mg", 0.0961, 0.8522, 0.6797], ["Mg", 0.867, 0.308, 0.5034], ["O", 0.5152, 0.6701, 0.5851], ["Si", 0.3506, 0.4382, 0.241], ["O", 0.4135, 0.7807, 0.7446], ["Mg", 0.9571, 0.3611, 0.3926], ["H", 0.5212, 0.6709, 0.2335], ["H", 0.6098, 0.1767, 0.2497], ["H", 0.1431, 0.6411, 0.307], ["H", 0.0817, 0.7171, 0.274], ["H", 0.7178, 0.7914, 0.9004], ["H", 0.6463, 0.4353, 0.9102], ["H", 0.2763, 0.5331, 0.8671], ["H", 0.9323, 0.982, 0.8729]]}, "structure_after_r2scan": {"lattice_angstrom": [[11.0, 0.0, 0.0], [-5.5, 9.526, 0.0], [0.0, 0.0, 27.084]], "sites_fractional": [["Mo", 0.1169, 0.6205, 0.0566], ["S", 0.7835, 0.2866, 0.9986], ["S", 0.7837, 0.2867, 0.1143], ["Mo", 0.2846, 0.9533, 0.0565], ["S", 0.9509, 0.6212, 0.9989], ["S", 0.9505, 0.6196, 0.1146], ["Mo", 0.1193, 0.1201, 0.0565], ["S", 0.7842, 0.7866, 0.0008], ["S", 0.7843, 0.7865, 0.1155], ["Mo", 0.2834, 0.4519, 0.0576], ["S", 0.9501, 0.1186, 0.9995], ["S", 0.9537, 0.1222, 0.1143], ["Mo", 0.4503, 0.7858, 0.0574], ["S", 0.118, 0.4537, 0.999], ["S", 0.1151, 0.4535, 0.114], ["Mo", 0.4514, 0.2863, 0.0564], ["S", 0.1174, 0.9527, 0.999], ["S", 0.1192, 0.9541, 0.1146], ["Mo", 0.617, 0.6199, 0.0578], ["S", 0.2846, 0.2872, 0.9989], ["S", 0.2861, 0.2851, 0.1141], ["Mo", 0.7833, 0.9527, 0.0578], ["S", 0.4492, 0.618, 0.0006], ["S", 0.4494, 0.6186, 0.1156], ["Mo", 0.6175, 0.1194, 0.0567], ["S", 0.2849, 0.7863, 0.9991], ["S", 0.2833, 0.7868, 0.1145], ["Mo", 0.7845, 0.4536, 0.0565], ["S", 0.4513, 0.1195, 0.9986], ["S", 0.4509, 0.1197, 0.1141], ["Mo", 0.9513, 0.7871, 0.0575], ["S", 0.6177, 0.4556, 0.9994], ["S", 0.6179, 0.452, 0.1145], ["Mo", 0.9498, 0.2871, 0.0561], ["S", 0.6174, 0.9515, 0.9995], ["S", 0.6164, 0.9533, 0.115], ["Si", 0.5118, 0.0422, 0.3803], ["Si", 0.5071, 0.6645, 0.8641], ["Si", 0.182, 0.364, 0.7516], ["O", 0.8281, 0.4355, 0.3597], ["O", 0.5631, 0.2236, 0.233], ["Si", 0.7928, 0.7392, 0.7333], ["O", 0.847, 0.7159, 0.5313], ["O", 0.7833, 0.856, 0.6997], ["O", 0.0921, 0.8336, 0.5858], ["Si", 0.787, 0.6772, 0.4737], ["Si", 0.3805, 0.6605, 0.602], ["O", 0.1424, 0.7064, 0.5012], ["O", 0.3127, 0.9364, 0.6653], ["O", 0.2356, 0.1988, 0.3722], ["Si", 0.7392, 0.0937, 0.6299], ["Si", 0.69, 0.0223, 0.5251], ["O", 0.4424, 0.1427, 0.6144], ["O", 0.6525, 0.4215, 0.5837], ["O", 0.5965, 0.3969, 0.3097], ["O", 0.3068, 0.3968, 0.301], ["O", 0.8524, 0.7495, 0.3411], ["O", 0.8769, 0.4073, 0.8282], ["O", 0.337, 0.1831, 0.2859], ["O", 0.4897, 0.2573, 0.4974], ["Si", 0.5731, 0.4979, 0.7844], ["Si", 0.9255, 0.3799, 0.7745], ["O", 0.8452, 0.203, 0.4276], ["O", 0.3664, 0.6691, 0.6607], ["Si", 0.9346, 0.7975, 0.8394], ["O", 0.7163, 0.4919, 0.7921], ["Mg", 0.3597, 0.8013, 0.5008], ["O", 0.1016, 0.8753, 0.8345], ["O", 0.8912, 0.1646, 0.2372], ["O", 0.9704, 0.517, 0.7404], ["Si", 0.8017, 0.0875, 0.386], ["O", 0.2666, 0.2659, 0.6048], ["Si", 0.231, 0.2234, 0.3143], ["O", 0.464, 0.3417, 0.7696], ["Si", 0.2884, 0.7508, 0.3832], ["Si", 0.6494, 0.1183, 0.731], ["O", 0.2246, 0.3975, 0.208], ["O", 0.6596, 0.99, 0.5836], ["O", 0.7317, 0.7723, 0.454], ["Mg", 0.0966, 0.6407, 0.5737], ["O", 0.6098, 0.7196, 0.9118], ["O", 0.6273, 0.9907, 0.3841], ["O", 0.88, 0.643, 0.8622], ["Mg", 0.2745, 0.7555, 0.6982], ["Si", 0.8907, 0.947, 0.6549], ["O", 0.1523, 0.3784, 0.3967], ["O", 0.9097, 0.458, 0.5607], ["O", 0.3396, 0.8707, 0.8229], ["O", 0.8594, 0.8444, 0.6079], ["O", 0.603, 0.7366, 0.3566], ["Si", 0.6591, 0.3522, 0.3571], ["O", 0.8758, 0.1783, 0.3352], ["O", 0.6596, 0.0357, 0.6824], ["O", 0.0257, 0.9968, 0.5334], ["Mg", 0.4189, 0.6058, 0.3306], ["Mg", 0.608, 0.5758, 0.558], ["Si", 0.2616, 0.373, 0.565], ["O", 0.3773, 0.7472, 0.4299], ["O", 0.6421, 0.5232, 0.4847], ["O", 0.0871, 0.6666, 0.6596], ["Mg", 0.4495, 0.2873, 0.5741], ["O", 0.5863, 0.1819, 0.3466], ["O", 0.1694, 0.8264, 0.7449], ["Si", 0.4706, 0.8689, 0.7956], ["O", 0.3147, 0.0754, 0.7894], ["O", 0.1871, 0.2202, 0.7697], ["O", 0.8015, 0.9329, 0.2939], ["O", 0.4885, 0.0851, 0.4342], ["O", 0.4448, 0.6185, 0.2547], ["Si", 0.7811, 0.3981, 0.6005], ["O", 0.8579, 0.7948, 0.7874], ["O", 0.5388, 0.1642, 0.711], ["Mg", 0.9388, 0.6472, 0.3572], ["O", 0.0742, 0.1396, 0.2924], ["O", 0.0483, 1.0, 0.6725], ["O", 0.3634, 0.9146, 0.3618], ["Si", 0.5066, 0.1187, 0.4916], ["O", 0.318, 0.171, 0.6983], ["Mg", 0.4498, 0.6403, 0.718], ["Si", 0.4107, 0.106, 0.6717], ["O", 0.2754, 0.6534, 0.3376], ["O", 0.5484, 0.5623, 0.8337], ["Si", 0.5152, 0.3834, 0.4576], ["O", 0.8001, 0.2497, 0.7449], ["O", 0.8619, 0.1028, 0.5145], ["O", 0.6787, 0.3867, 0.8858], ["O", 0.5946, 0.0269, 0.7809], ["Si", 0.7882, 0.4816, 0.8432], ["O", 0.8373, 0.962, 0.387], ["Si", 0.2276, 0.9056, 0.7962], ["O", 0.8221, 0.4655, 0.6559], ["Mg", 0.1649, 0.2037, 0.6646], ["O", 0.8829, 0.0854, 0.6383], ["O", 0.389, 0.9913, 0.5218], ["O", 0.8901, 0.8792, 0.8799], ["O", 0.058, 0.3616, 0.7864], ["O", 0.0959, 0.1552, 0.4542], ["O", 0.8927, 0.6937, 0.7038], ["O", 0.6668, 0.1609, 0.5113], ["O", 0.5907, 0.3717, 0.4077], ["O", 0.9092, 0.6634, 0.444], ["O", 0.5813, 0.8957, 0.4925], ["O", 0.3481, 0.5765, 0.885], ["Mg", 0.5894, 0.8081, 0.4276], ["O", 0.1134, 0.2808, 0.5343], ["Si", 0.2085, 0.282, 0.4176], ["Si", 0.4944, 0.2972, 0.2654], ["O", 0.6231, 0.6165, 0.7385], ["O", 0.3327, 0.4969, 0.7633], ["Si", 0.024, 0.1287, 0.5081], ["O", 0.0653, 0.6684, 0.298], ["O", 0.9786, 0.469, 0.4531], ["O", 0.2471, 0.5054, 0.5834], ["O", 0.7536, 0.2396, 0.6136], ["O", 0.4669, 0.3979, 0.2276], ["Si", 0.9434, 0.5769, 0.6901], ["O", 0.4113, 0.424, 0.5384], ["Si", 0.9644, 0.8501, 0.564], ["Si", 0.9084, 0.1015, 0.2876], ["O", 0.3685, 0.3728, 0.4419], ["O", 0.3232, 0.7596, 0.576], ["Si", 0.0422, 0.6346, 0.4553], ["Mg", 0.0348, 0.2786, 0.1947], ["Mg", 0.3169, 0.9381, 0.5888], ["O", 0.1236, 0.7009, 0.401], ["O", 0.1373, 0.3411, 0.6953], ["Si", 0.3195, 0.2008, 0.7588], ["Si", 0.7718, 0.8331, 0.3444], ["O", 0.5381, 0.7999, 0.8313], ["Mg", 0.1064, 0.8599, 0.6779], ["Mg", 0.8768, 0.316, 0.498], ["O", 0.5281, 0.6798, 0.586], ["Si", 0.355, 0.4475, 0.2424], ["O", 0.4195, 0.7845, 0.7454], ["Mg", 0.973, 0.3744, 0.3897], ["H", 0.5297, 0.6799, 0.2373], ["H", 0.6188, 0.1912, 0.2496], ["H", 0.151, 0.6618, 0.3058], ["H", 0.0931, 0.7473, 0.2763], ["H", 0.7085, 0.7821, 0.9041], ["H", 0.6357, 0.4298, 0.9045], ["H", 0.2759, 0.5283, 0.8606], ["H", 0.9222, 0.9766, 0.8734]]}, "definitions": "The barrier for holes is the channel's valence edge less the insulator's, and that for electrons is the insulator's conduction edge less the channel's. By our own rule, the glass's valence edge passes over one filled level for every 20 anions, which in oxides usually puts it 0.2 to 0.7 eV under the highest, and with nitrogen can put it further. Its conduction edge passes over up to as many empty levels that are spread over fewer than ten atoms.", "run_times": ["r²SCAN and HSE06 on the channel in our DFT code, 2 runs (3 to 12 atoms): 8 to 30 s each on 16 vCPUs (AMD EPYC, Intel Xeon).", "melt, quench and vibrations of the glass with PET-MAD, 6 runs (119 atoms): 2,478 to 2,575 s each on 4 vCPUs (AMD EPYC).", "r²SCAN relaxation of the glass in our DFT code, 6 runs (119 atoms): 84 to 289 s each on 16 vCPUs (AMD EPYC).", "levels of the glass in our DFT code, once with HSE06 and twice with dielectric-dependent PBE0, 6 runs (119 atoms): 257 to 471 s each on 16 vCPUs (AMD EPYC, Intel Xeon).", "melt and quench of the film with PET-MAD, 16 runs (147 atoms): 1,114 to 2,959 s each on 4 vCPUs (AMD EPYC, Intel Xeon).", "relaxation of the sheet on the film with PET-MAD and D3, 16 runs (183 atoms): 528 to 905 s each on 4 vCPUs (AMD EPYC).", "r²SCAN+rVV10 relaxation of the stack in our DFT code, 16 runs (183 atoms): 61 to 139 s each on 16 vCPUs (AMD EPYC)."]}